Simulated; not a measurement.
{"formula": "ZnTa2O6", "space_group": "P4_2/mnm", "property": "point defect", "of": {"defect": "Al on Zn's site"}, "method": {"name": "r²SCAN supercell at one k-point, searched from several starting structures in PBEsol, relaxed in VASP, given its energies by single points in our DFT code, corrected for its size, and set against HSE06's band edges", "program": "VASP 6.6.1 for the supercells' structures, with our DFT code for their energies, our DFT code for the band edges and the permittivity, and pydefect 0.10.1 for the correction", "known_error": "Twenty donors' levels were 0.15 eV from measured ones on average, but the seven deeper than 0.1 eV were 0.4 off and the worst 1.4; formation energies were 0.5 eV off for Schottky and Frenkel pairs, nearly all in halides, and a like calculation of neutral oxygen vacancies was 0.8 eV off. All those tests but the oxygen vacancies' had VASP's energies for the supercells, and not our DFT code's. The cells weren't relaxed again in our DFT code, which would usually change the energies only slightly. A capture's relaxation and emission peak are more sensitive to that."}, "notes": ["Charges from +1 to −1 were calculated, in a supercell of 72 atoms whose images lie 9.5 Å apart. There, at one mean-value k-point, away from Γ, VASP relaxed nine defect structures with PBEsol, and then, with r²SCAN, the best at each charge that the defect held. A relaxation stops, often at its first step in the second functional, once it is predicted to gain under 4 meV more in the first or 8 meV in the second, and that gain is counted. One that runs out of steps may have up to 50 meV left. The size correction (after Kumagai and Oba) uses a static permittivity of 38 to 40 by axis.", "The remaining notes are on the crystal's structure and ground state.", "In a wide-gap oxide of Ti, V, Nb, Ta, Mo or W, the gap in r²SCAN is typically 0 to 15% below the measured edge of absorption, by our tests."], "caution": "Some of these results are doubtful; see the notes after them.", "values": {"host_band_gap_eV": 4.47, "stable_charges": [1, 0, -1], "transition_levels": [{"charges": "+1/0", "above_valence_band_eV": 3.85, "below_conduction_band_eV": 0.62, "kind": "electron localised at the defect"}, {"charges": "0/-1", "above_valence_band_eV": null, "below_conduction_band_eV": null}], "formation_energy_with_fermi_level_at_valence_band_top_eV": {"+1": -2.98, "0": 0.87, "-1": 5.3}, "formation_energy_with_fermi_level_in_mid_gap_eV": -0.75, "growth_for_these_energies": {"favours_the_defect": "most", "chemical_potentials_from_elements_at_0_K_eV": {"Al": -3.27, "Zn": 0.0}, "in_equilibrium_with": ["elemental Zn", "solid Ta₂O₅ (structure by analogy)", "solid AlTaO₄ from the Materials Project"]}, "unpaired_electrons": {"+1": 0, "0": 1, "-1": 0}, "capture_of_a_carrier": {"charge_before": 0, "captures": "hole", "zero_phonon_line_eV": 3.85, "relaxation_energy_eV": 0.99, "mean_phonon_energy_meV": 67, "huang_rhys_factor": 14.7, "classical_barrier_to_nonradiative_capture_eV": 2.09, "emission_peak_if_radiative_eV": 2.87, "emission_width_at_300_K_eV": 0.65}}, "structure": {"cell": {"a": 4.739, "c": 9.188}, "sites": [["Zn", "2a", 0, 0, 0], ["Ta", "4e", 0, 0, 0.332], ["O", "4f", 0.3109, 0.3109, 0], ["O", "8j", 0.2957, 0.2957, 0.323]], "relaxed_in": "r²SCAN", "starting_structure": "a calculated one from the Materials Cloud three-dimensional crystals database, as copied in the data set Massive Atomic Diversity"}, "ground_state": {"method": "r²SCAN", "program": "our DFT code", "energy_above_hull_meV_per_atom": 7, "magnetic_order": "none"}, "notes_on_the_results": {"notes": ["Aligned by the mean electrostatic potential, HSE06's valence-band top lies 0.72 eV below r²SCAN's, and its conduction-band bottom 0.33 eV above r²SCAN's, whose gap is 3.42 eV with the supercell's settings. These values leave out spin–orbit coupling, which narrows the ground state's gap by 0.02 eV. Unless it is said below, a deep level stays put while those edges move, so its depth changes by that edge's shift.", "The formation energies and levels are from single points in our DFT code with r²SCAN, at the same k-point, on the structures that VASP relaxed: the perfect cell's and the defect's at charges of +1 and −1, and also as the trapped electron distorts it. The elements' energies are our DFT code's too, as the chemical potentials are. The structures, the spins, the orbitals that decide which states count and the relaxation that follows a capture are VASP's. So are r²SCAN's own gap and band edges above, and the energy by which the perfect crystal traps a carrier, which therefore compares only roughly with the energies here.", "At the level (+1/0) the electron is localised on a pair of Ta that were 3.09 Å apart. Its energy is taken from the orbital that it fills, in the distorted cell with that orbital empty, since r²SCAN would spread it out, and moves with the conduction-band bottom from r²SCAN to HSE06. The level (0/−1) isn't settled, since if the localised electron comes out too deep, it comes out too near the conduction band. The crossing (+1/−1) doesn't depend on that, and lies 4.14 eV above the valence-band top.", "At a charge of +1, it has 6 O at 1.94 to 2.01 Å, where Zn had 6 O at 2.08 to 2.13 Å. At a charge of −1, it has 6 O at 1.89 to 1.97 Å, where Zn had 6 O at 2.08 to 2.13 Å. At a charge of 0 the defect has the localised electron. It is shared by two Ta, which close from 3.09 to 2.92 Å and hold 48% and 26% of its orbital.", "At a charge of 0 the defect can capture a hole from the valence-band top, which frees 3.85 eV. The atoms then move, by 2.8 amu^½ Å in mass-weighted distance, and give 0.99 eV to phonons, so the emission peaks at 2.87 eV. Of that relaxation, 0.34 eV is the correction for the cell's size, mostly for the ions' polarisation beyond it. The motion and its forces are only those within the cell. By the forces that set off that motion, the phonons' mean energy is 67 meV, and so the Huang–Rhys factor is 15. That makes the band 0.61 eV wide at half its height in the cold, and 0.65 eV at 300 K. The two states' parabolas cross 2.1 eV up, which is the classical barrier to capture without light. Any error in HSE06's gap passes into these energies. Stiff modes rule the phonons' mean energy, so the Huang–Rhys factor is a lower bound. The hole is taken from its band's edge, though by this method it first traps itself in this crystal, by 0.40 eV, which would lower the zero-phonon line by as much. In our tests in GaN, this method's emission peaks were 0.15 to 0.9 eV too low.", "At a charge of −1 the extra electrons spread widely from each of the search's usual starting structures that settled in PBEsol, whose conduction band lies too low. So four distorted starting structures were relaxed again at a k-point where that band lies 0.22 eV higher. The lowest structure that kept those electrons localised was relaxed in r²SCAN at the usual k-point, and kept them there too.", "By this method an electron also traps itself in the perfect crystal, by 0.41 eV, so no more than the rest of its depth binds it to the defect.", "These numbers aren't settled, and are only for information. Counted from the valence-band top, the runs put the level (0/−1) at 4.43 eV.", "O₂ is taken as no richer than at 1000 K and 1 bar, and all else is at 0 K. With the Fermi level less than 2.98 eV above the valence-band top its energy is below zero, so it would form until it had pushed the Fermi level back.", "The charge 0 is stable by only 0.29 eV, which is within this method's error, so it may not be stable at all. Only the nearest neighbours are listed, so longer bonds may be left out. In such a compound of Ta, HSE06's gap may be too wide as well as too narrow, and the levels' depths err with it. The edges' error also passes into the formation energies of charged states, and of those with a shallow or localised carrier.", "The remaining notes are on the crystal's structure and ground state.", "The crystal lies 7 meV per atom above another structure of this formula, a measured one (COD 2002311) in space group Pbcn."]}, "run_times": {"this_property": ["Our DFT code, r²SCAN single point, 5 runs: from 10 s (18 atoms, 75 k-points) to 41 s (72 atoms, 1 k-point, charged cell) on 4 vCPUs, summing to 2.9 min.", "Our DFT code, HSE06 single point with band energies (18 atoms, 32 k-points, bands at 1 k-point): 25 s on 16 vCPUs (AMD EPYC).", "Our DFT code, r²SCAN single point with band energies, 2 runs (18 atoms, 108 k-points): 9 s (bands at 4 k-points) and 19 s (bands at 14 k-points) on 4 vCPUs.", "Our DFT code, r²SCAN DFPT Γ-point phonons, permittivity and Born charges with their ground state (18 atoms, 75 k-points, further k-points of its own for the field's response): 22 s on 16 vCPUs (AMD EPYC).", "pydefect, finite-size charge corrections, 18 runs: 2 to 4 s each on 4 vCPUs, summing to 52 s.", "Its runs, timed or not, include those on the perfect crystal, and any on an element, but not those behind its hull of competing phases."]}}